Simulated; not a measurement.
{"formula": "YNiSn3", "space_group": "I4mm", "property": "relaxed structure and formation energy", "method": {"name": "r²SCAN", "program": "dft", "known_error": "On alloys and other crystals with few anions or none in our tests, it missed measured formation enthalpies by 0.05 eV per atom and volumes by 1.5% on average. Its competing phases and elements may have used any of our builds. Put on one zero, their energies agreed within 0.13 meV per atom in nine of ten, but about one magnetic run in fifty ended in another state."}, "notes": ["The values with spin–orbit coupling rest on a further run, with no atom moved. All the others leave it out.", "The hull is built from a list of measured and predicted phases of these elements, in the same method. Most of those were relaxed by a learned potential and then loosely by DFT, which in a few left the potential's cell as it was.", "In our tests the cohesive energies of 22 transition metals missed by 0.4 eV per atom on average, and a compound carries its elements' errors in proportion.", "The states at the Fermi level are averaged over about 0.1 eV.", "A label such as Sn1 counts that element's sites, in the structure's order.", "The formation energy is relative to hcp Y (ferromagnetic in r²SCAN, unlike the real metal; the moments lower that metal by about 40 meV per Y atom), ferromagnetic fcc Ni and grey Sn.", "r²SCAN puts grey tin, the reference for Sn, about 0.1 eV per atom too far below white tin, the metal (against the real difference in Mehl et al., arXiv:2010.07168). So a metal's formation energy can be about 0.1 eV too high for each Sn atom, as our fit to measured intermetallics also finds, with a wide scatter. That changes its energy above the hull only where elemental Sn is a competing phase."], "caution": "Some of these results are doubtful; see the notes after them.", "values": {"formation_energy_eV_per_atom": -0.319, "energy_above_hull_meV_per_atom": 162, "cohesive_energy_eV_per_atom": 4.03, "band_gap_eV": 0.0, "states_at_fermi_level_per_eV_per_atom": 0.39, "unenhanced_sommerfeld_coefficient_mJ_per_K2_per_mol_of_atoms": 0.93, "density_g_per_cm3": 7.17, "volume_Å3_per_atom": 23.34, "magnetic_order": "none", "formation_energy_with_spin_orbit_eV_per_atom": -0.318, "band_gap_with_spin_orbit_eV": 0.0, "states_at_fermi_level_with_spin_orbit_per_eV_per_atom": 0.4, "dimensions_of_bonding": 3, "is_polar": true, "nearest_neighbours_Å": {"Ni–Sn": 2.45, "Y–Ni": 3.2}, "neighbours": {"Y": "1 Ni at 3.20 Å and 12 Sn (4 at 3.35, 4 at 3.36 and 4 at 3.71 Å)", "Ni": "5 Sn (1 at 2.45 and 4 at 2.50 Å) and 1 Y at 3.20 Å", "Sn1": "1 Ni at 2.45 Å, 4 Sn at 3.07 Å and 4 Y at 3.36 Å", "Sn2": "2 Ni at 2.50 Å (141° apart), 6 Sn (2 at 3.07 and 4 at 3.34 Å) and 4 Y (2 at 3.35 and 2 at 3.71 Å)"}, "lowest_mixture_of_other_formulas": [{"formula": "Y2NiSn6", "space_group": "Cmmm", "share_of_atoms": 0.6, "formation_energy_eV_per_atom": -0.489, "structure_is_by_analogy": true}, {"formula": "YNiSn2", "space_group": "Pnma", "share_of_atoms": 0.267, "formation_energy_eV_per_atom": -0.6, "structure_is_from": "the Materials Project"}, {"formula": "NiSn", "space_group": "P6_3/mmc", "share_of_atoms": 0.133, "formation_energy_eV_per_atom": -0.21}], "energy_above_that_mixture_meV_per_atom": 162}, "structure": {"cell": {"a": 4.723, "c": 10.465}, "sites": [["Y", "2a", 0, 0, 0], ["Ni", "2a", 0, 0, 0.3056], ["Sn", "2a", 0, 0, 0.5393], ["Sn", "4b", 0, 0.5, 0.2266]], "relaxed_in": "r²SCAN", "before_relaxation": {"source": "a guess, made by putting other elements into a known structure and scaling its cell", "space_group": "I4mm", "cell": {"a": 4.686, "c": 10.308}, "sites": [["Y", "2a", 0, 0, 0], ["Ni", "2a", 0, 0, 0.3378], ["Sn", "2a", 0, 0, 0.5809], ["Sn", "4b", 0, 0.5, 0.242]]}}, "notes_on_the_results": {"notes": ["DFT reaches this structure both by itself and after a learned potential has taken the relaxation's first steps. No distortion of lower symmetry was looked for, except any that an order of spins or orbitals brings, so the crystal may be unstable against one.", "The crystal's relaxation moved far from the starting structure.", "Another structure of this formula, one built by analogy with a form of YNiGe₃, in space group Cmmm, lies 148 meV per atom below the crystal. That structure has a formation energy of −0.467 eV per atom and 23.1 Å³ per atom, and is listed with 10 atoms in its primitive cell. On its own mesh of k-points, that structure's gap is zero in r²SCAN.", "No lower state came from starting with parallel or opposed spins."]}, "run_times": {"relaxation_and_ground_state": ["The learned potential PET-OMat, first guess at the structure, which DFT may not use (5 atoms): 12 s on 4 vCPUs (AMD EPYC).", "r²SCAN single point, 9 runs: from 12 s (5 atoms, 288 k-points, spin-polarised, light settings) to 34 s (10 atoms, 144 k-points, spin-polarised, light settings) on 4 vCPUs (Intel Xeon), summing to 2.8 min.", "r²SCAN single point (10 atoms, 144 k-points, spin-polarised, light settings): 10 s on 16 vCPUs (AMD EPYC).", "r²SCAN relaxation, 2 runs (5 atoms): 21 s (128 k-points, 6 steps) and 33 s (400 k-points, 5 steps) on 4 vCPUs (Intel Xeon).", "r²SCAN single point with band energies (5 atoms, 400 k-points, bands at 199 k-points): 25 s on 4 vCPUs (Intel Xeon).", "r²SCAN single point with density of states (5 atoms, 147 k-points, 1,176-point k-mesh for the density of states): 26 s on 4 vCPUs (Intel Xeon).", "r²SCAN+SOC single point with density of states (5 atoms, 147 k-points, 1,176-point k-mesh for the density of states): 11 s on 16 vCPUs (AMD EPYC).", "Together these used 25 vCPU-minutes."]}}